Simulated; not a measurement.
{"formula": "MnSn2Te3", "space_group": "Pnma", "property": "magnetic ordering temperature, exchange couplings and magnons", "method": {"name": "r²SCAN linear response, with a classical Monte Carlo", "program": "The DFT code and UppASD 6.0.2"}, "notes": ["The spins are turned slightly, with all the electrons free to relax, and the energy is mapped on E = −Σ J e·e over pairs of unit vectors, so a positive J favours parallel spins.", "The Curie–Weiss temperature is much rougher than an ordering temperature, and can have the wrong sign where couplings compete.", "A coupling's neighbours are the number of such pairs that an atom of its first site has, on average.", "With the same couplings, quantum spins S would have mean-field and Curie–Weiss temperatures (S + 1)/S times as large as these classical ones.", "The values leave out spin–orbit coupling.", "The remaining notes are on the crystal's structure and ground state.", "Without a U, the gap in r²SCAN+rVV10 of a compound with moments on an open d shell can be several times too narrow.", "r²SCAN+rVV10 can choose the wrong magnetic order, or give one to a crystal that really has none."], "caution": "Some of these results are doubtful; see the notes after them.", "values": {"neel_temperature_K": 46, "mean_field_temperature_K": 170, "curie_weiss_temperature_K": -208, "model_keeps_the_order": true, "magnon_bandwidth_meV": 19, "mean_spins_with_what_they_induce_μB": {"Mn": 4.9}, "chief_couplings": [{"pair": "Mn–Mn", "distance_Å": 4.35, "neighbours": 2, "spins": "opposed", "J_meV": -20.0}, {"pair": "Mn–Mn", "distance_Å": 6.18, "neighbours": 2, "spins": "parallel", "J_meV": -0.9}, {"pair": "Mn–Mn", "distance_Å": 6.4, "neighbours": 2, "spins": "half opposed", "J_meV": -1.0}, {"pair": "Mn–Mn", "distance_Å": 7.56, "neighbours": 4, "spins": "opposed", "J_meV": -1.4}, {"pair": "Mn–Mn", "distance_Å": 8.88, "neighbours": 2, "spins": "half opposed", "J_meV": -1.3}, {"pair": "Mn–Mn", "distance_Å": 8.88, "neighbours": 2, "spins": "half opposed", "J_meV": -0.9}]}, "structure": {"cell": {"a": 9.376, "b": 4.346, "c": 18.856}, "sites": [["Mn", "4c", 0.1422, 0.25, 0.1431], ["Sn", "4c", 0.0842, 0.25, 0.7493], ["Sn", "4c", 0.2221, 0.25, 0.4871], ["Te", "4c", 0.0007, 0.25, 0.9058], ["Te", "4c", 0.2061, 0.25, 0.283], ["Te", "4c", 0.3997, 0.25, 0.0764]], "relaxed_in": "r²SCAN+rVV10", "starting_structure": "a calculated one from the Alexandria database"}, "ground_state": {"method": "r²SCAN+rVV10", "program": "dft", "energy_above_hull_meV_per_atom": 82, "magnetic_order": "antiferromagnetic"}, "notes_on_the_results": {"notes": ["In this calculation it is an insulator.", "All of one atom's couplings add up to: Mn +43.9 meV. In such a sum each counts as positive where it favours this order. The model fades them out between 7 and 14 Å, and each sum is of the faded ones, though the chief couplings are given whole. In the model, parallel spins lie 49 meV per spin above this order, with the structure held.", "This order isn't quite stable in the model, but cooling it in UppASD finds nothing that is lower by a thousandth of its energy.", "In one direction its order has next to no stiffness, since its layers or chains are hardly coupled or since couplings cancel, and a lone layer or chain of such spins never quite orders. So the Monte Carlo's figure is only an estimate: the temperature at which the order spreads across the finite sample that was simulated, or across one of its layers. Whether and where the real crystal orders would depend on its anisotropy and on quantum fluctuations, which are left out.", "The magnons are from linear spin-wave theory without anisotropy, and a softer mode lies below the long waves, so no speed is given for them.", "The response is on a k-mesh of 18 points, with a smearing of 0.05 eV.", "For Cr, Mn, Fe and Ni, r²SCAN's couplings are usually too strong (judging by Alaei et al., arXiv:2504.15764). Classical spins order too low, which partly hides that in the temperature."]}, "run_times": {"this_property": ["r²SCAN single point (48 atoms, 12 k-points, spin-polarised, light settings): 27 s on 16 vCPUs (AMD EPYC).", "r²SCAN single point with exchange couplings (48 atoms, 18 k-points, spin-polarised): 22 min on 60 vCPUs (Intel Xeon).", "UppASD, classical Heisenberg Monte Carlo temperature scan with the model's ground state and spin waves (8 spins and 232 couplings per cell, supercells of some thousands of spins): 2.2 min on 2 vCPUs (AMD EPYC).", "Together these used 22 vCPU-hours."]}}